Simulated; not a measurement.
{"formula": "Ni2Mo3O8", "space_group": "P6_3mc", "property": "relaxed structure and ground state", "method": {"name": "BEEF-vdW", "program": "VASP 6.6.1", "in_general": "The crystal is relaxed with density functional theory in VASP, a plane-wave PAW code, using BEEF-vdW, a nonlocal van der Waals functional that was trained on molecules, solids and surfaces, with spin. DFT starts from a learned potential's guess (PET-MAD or PET-OMat) where that lies near the starting structure, and from the starting structure too where the guess goes far. A few collinear magnetic orders are tried wherever a moment survives, and the relaxation keeps the starting symmetry unless such an order lowers it. All this is at 0 K, for perfectly ordered crystals, without zero-point energy, spin–orbit coupling or a Hubbard U. VASP gives the energies, forces and stresses, and our own optimiser moves the atoms and the cell, with the stress corrected for the finite cutoff."}, "structure": {"cell": {"a": 5.801, "c": 10.036}, "sites": [["Ni", "2b", "1/3", "2/3", 0], ["Ni", "2b", "1/3", "2/3", 0.4387], ["Mo", "6c", 0.1456, 0.8544, 0.7017], ["O", "2a", 0, 0, 0.0611], ["O", "2b", "1/3", "2/3", 0.8041], ["O", "6c", 0.1688, 0.8312, 0.3167], ["O", "6c", 0.4888, 0.5112, 0.5845]], "relaxed_in": "BEEF-vdW", "starting_structure": "a calculated one from the Materials Cloud three-dimensional crystals database, as copied in the data set Massive Atomic Diversity", "before_relaxation": {"space_group": "P6_3mc", "cell": {"a": 5.716, "c": 9.748}, "sites": [["Ni", "2b", "1/3", "2/3", 0], ["Ni", "2b", "1/3", "2/3", 0.4347], ["Mo", "6c", 0.1466, 0.8534, 0.6994], ["O", "2a", 0, 0, 0.0565], ["O", "2b", "1/3", "2/3", 0.8033], ["O", "6c", 0.1706, 0.8294, 0.3167], ["O", "6c", 0.4892, 0.5108, 0.58]]}}, "values": {"volume_Å3_per_atom": 11.25, "density_g_per_cm3": 6.06, "formation_energy_eV_per_atom": -1.528, "band_gap_eV": 0.51, "least_direct_gap_eV": 0.59, "magnetic_order": "antiferromagnetic", "net_spin_moment_μB_per_formula_unit": 0.0, "largest_atomic_spin_moment_μB": 1.52}, "notes_on_the_results": {"notes": ["Relaxed Ni₂Mo₃O₈: space group P6_3mc, 26 atoms in the primitive cell, 11.25 Å³ per atom, 6.06 g/cm³", "Neighbours: Ni1 has 4 O (1 at 1.97 and 3 at 1.98 Å) [NiO₄ tetrahedron, angles 103 to 115°]. Ni2 has 6 O (3 at 2.06 and 3 at 2.14 Å) [NiO₆ octahedron, angles 78 to 97°]. Mo has 6 O at 1.97 to 2.15 Å and 2 Mo at 2.53 Å [MoO₆ octahedron, angles 79 to 101°]. O1 has 3 Mo at 2.03 Å. O2 has 1 Ni at 1.97 Å and 3 Mo at 2.15 Å. O3 has 2 Mo at 1.97 Å and 1 Ni at 2.06 Å. O4 has 2 Ni at 1.98 and 2.14 Å and 2 Mo at 2.11 Å. The shortest Ni–Mo distance is 3.24 Å and Ni–Ni 3.41 Å.", "DFT ends in this structure both from the starting structure and from a learned potential's guess.", "Formation energy: −1.528 eV per atom, from ferromagnetic fcc Ni (space group Fm-3m), bcc Mo (space group Im-3m) and O₂ molecules.", "Magnetism: undecided, since the lowest states are too close to rank with confidence. One has a net moment of 2.0 μB per formula unit, and the results here are for another, which is antiferromagnetic, with no net moment. Spins are opposed in 1/3 of the Ni1–Ni2 pairs at 3.41 Å and in none at 4.40 Å. The spins form (100) layers 1.7 to 3.3 Å apart, two up and two down. The moments within atomic spheres, whose radii are about 0.4 of each atom's shortest bond and so grow with it, are Ni1 ±1.48; Ni2 ±1.52; O2 ±0.04; O3 ±0.05; O4 ±0.13 and ±0.01 μB.", "This is the lowest state found from 12 collinear starts. On the structure relaxed from parallel spins, rougher runs with fewer k-points give the states these energies in meV per Ni, by the share of Ni1–Ni2 pairs that are opposed: this order (1/3 at 3.40 Å and none at 4.41 Å), −7.2; 1/3 at 3.40 Å and all at 4.41 Å, −6.1; 2/3 at 3.40 Å and all at 4.41 Å, −5.4; 2/3 at 3.40 Å and none at 4.41 Å, −3.8; all at 3.40 Å and none at 4.41 Å, 0.0; all at 3.40 Å and all at 4.41 Å, 0. With each relaxed and with the full k-points, this state lies 10.9 meV per Ni below the state that parallel spins led to. Some spins of a parallel start turned over by themselves, so there is no relaxed parallel state to compare with. The list leaves out further states, from −2.7 up.", "This order shifts atoms by up to 0.09 Å, which is averaged out in the structure above. Before that averaging, Ni2 has 6 O at 2.01 to 2.16 Å.", "Band gap (BEEF-vdW): 0.51 eV, indirect. The least direct gap is 0.59 eV. That is in the zone of the magnetic cell, which is twice as large as the crystal's primitive cell and folds its bands."]}, "run_times": {"this_calculation": ["The learned potential PET-OMat, first guess at the structure, which DFT may not use (26 atoms): 15 s on 4 vCPUs (AMD EPYC).", "VASP, BEEF-vdW single point, 20 runs: from 2.2 min (26 atoms, 48 k-points, light settings) to 75 min (52 atoms, 24 k-points, spin-polarised, light settings) on 32 vCPUs, summing to 4.7 h.", "The learned potential PET-OMat, finite-difference Hessian to precondition DFT's relaxation, 5 runs: from 11 s (26 atoms) to 20 s (52 atoms) on 4 vCPUs, summing to 74 s.", "VASP, BEEF-vdW relaxation, 5 runs (spin-polarised): from 12 min (26 atoms, 48 k-points, 3 steps) to 4.1 h (26 atoms, 100 k-points, 17 steps) on 32 vCPUs, summing to 7.4 h.", "VASP, BEEF-vdW single point with band energies (52 atoms, 54 k-points, bands at 68 k-points, spin-polarised): 4.0 h on 32 vCPUs (AMD EPYC).", "Together these used 511 vCPU-hours."]}}